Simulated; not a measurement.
{"formula": "Bi2O2Te", "space_group": "I4/mmm", "property": "vacancy", "of": {"defect": "Bi vacancy", "charge": 0}, "method": {"name": "r²SCAN supercell, relaxed in a fixed cell", "program": "dft", "known_error": "In 25 pure metals the vacancy's energy was 0.3 eV from the measured one on average and up to 1.1 eV off, and five vacancies other than O's in compounds with a gap were 0.2 to 1.1 eV too low; no alloy or metallic compound was checked, and of magnetic compounds only two oxides, whose O vacancies were 0.3 and 0.9 eV too high."}, "notes": ["Only the neutral defect was calculated, though in a crystal with a gap a charged one may cost less.", "The values leave out spin–orbit coupling.", "The remaining notes are on the crystal's structure and ground state.", "Without spin–orbit coupling, the gap in r²SCAN of a compound of Pb, Bi or Po can be far wider than the real one, as it is in PbTe and Bi₂Te₃.", "With spin–orbit coupling a gap in r²SCAN is usually too narrow, so it needn't be nearer the real one than the gap without."], "values": {"formation_energy_with_its_atom_put_in_its_element_eV": null, "element_as": null, "change_of_net_moment_muB": null}, "structure": {"cell": {"a": 3.989, "c": 12.79}, "sites": [["Bi", "4e", 0, 0, 0.3458], ["O", "4d", 0, 0.5, 0.25], ["Te", "2a", 0, 0, 0]], "relaxed_in": "r²SCAN", "starting_structure": "a calculated one from the Materials Project"}, "ground_state": {"method": "r²SCAN", "program": "dft", "energy_above_hull_meV_per_atom": 0, "magnetic_order": "none"}, "notes_on_the_results": {"notes": ["Its energy isn't settled. The electrons or holes that it frees crowd the bands of so small a supercell, which can make its energy far too high. In a supercell of 60 atoms that repeats every 11.3 Å, the calculation gave 1.25 eV for the vacancy, against rhombohedral Bi (space group R-3m). That is after 1.00 eV was taken off, by an estimate, for electrons or holes that crowd the bands. A lone vacancy's energy in this crystal may be very different, so nothing here counts as a value. A learned potential (PET-OMat) gave DFT its first guess. A further starting structure for DFT had a new bond between two of the vacancy's anions. That gave no clearly lower form.", "The remaining notes are on the crystal's structure and ground state.", "Spin–orbit coupling takes the ground state's density of states at the Fermi level from 0.00 to 0.03 per eV per atom."]}, "run_times": {"this_property": ["The learned potential PET-OMat, relaxations of a supercell with a vacancy (59 atoms, 1 defect position): 80 s on 16 vCPUs (AMD EPYC).", "r²SCAN relaxation in a fixed cell, 3 runs (2×2×2 k-mesh): from 34 s (59 atoms, 6 steps) to 50 s (60 atoms, 7 steps) on 16 vCPUs, summing to 2.1 min.", "r²SCAN relaxation in a fixed cell (59 atoms, 2×2×2 k-mesh, 9 steps): 3.8 min on 4 vCPUs (AMD EPYC).", "r²SCAN relaxation in a fixed cell (59 atoms, 2×2×2 k-mesh, spin-polarised, 2 steps): 4 s on one H100 GPU.", "r²SCAN single point, 3 runs (59 atoms): from 57 s (2×2×2 k-mesh, spin-polarised) to 69 s (45 k-points) on 16 vCPUs (AMD EPYC), summing to 3.1 min.", "r²SCAN single point, 5 runs: from 9 s (5 atoms, 96 k-points) to 2.6 min (59 atoms, 2×2×2 k-mesh, spin-polarised) on 4 vCPUs, summing to 6.9 min.", "Together these used 2.5 vCPU-hours and 4 s of an H100.", "Its runs, timed or not, include those on the perfect crystal, but not any shared ones behind its element's energy."]}}